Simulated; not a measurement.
{"formula": "ZnInGaTe2S2", "space_group": "P1", "property": "Bader charges", "method": {"name": "r²SCAN+rVV10, with Bader's analysis of the density", "program": "our DFT code", "known_error": "In our tests on over 100 crystals, our DFT code's and VASP's mean charges of an element differed by 0.01 e in the median, and by about 0.3 e at most, in perchlorates, where our DFT code's match a calculation with all the electrons."}, "notes": ["A Bader charge is not an oxidation state: in a salt it's usually smaller, and in an alloy it also counts how the atoms share the space.", "Our own script averages the atoms' charges, and gives any maximum of the density on a bond between two like atoms of a non-metal or metalloid to those atoms.", "The values leave out spin–orbit coupling.", "The remaining notes are on the crystal's structure and ground state.", "The gap in r²SCAN+rVV10 is typically 20 to 30% too narrow, by our tests."], "values": {"mean_charges_e": {"Zn": 0.77, "In": 1.07, "Ga": 1.01, "Te": -0.51, "S": -0.92}, "mean_basin_volumes_Å3": {"Zn": 15.1, "In": 21.3, "Ga": 15.2, "Te": 39.3, "S": 29.9}}, "structure": {"cell": {"a": 5.712, "b": 5.912, "c": 6.874, "alpha": 113.44, "beta": 114.57, "gamma": 89.9}, "sites": [["Zn", "1a", 0, 0, 0], ["In", "1a", 0.5074, 0.4567, 0.0169], ["Ga", "1a", 0.7213, 0.2232, 0.5088], ["Te", "1a", 0.1101, 0.6049, 0.7201], ["Te", "1a", 0.9221, 0.8673, 0.2942], ["S", "1a", 0.3679, 0.3305, 0.2645], ["S", "1a", 0.6317, 0.0983, 0.7524]], "relaxed_in": "r²SCAN+rVV10", "starting_structure": "a calculated one from the Open Quantum Materials Database"}, "ground_state": {"method": "r²SCAN+rVV10", "program": "our DFT code", "energy_above_hull_meV_per_atom": 61, "magnetic_order": "none"}, "run_times": {"this_property": ["Our DFT code, r²SCAN+rVV10 single point with Bader charges (7 atoms, 240 k-points): 20 s on 16 vCPUs (AMD EPYC)."]}}